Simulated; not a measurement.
{"material": "amorphous AlLaO₃ on Ge", "family": "amorphous insulators on silicon, germanium and other cubic channels", "design": {"channel": "Ge", "host": "Al", "guest": "La", "share": 0.5, "nitrogen": 0}, "what": "one periodic stack of amorphous AlLaO₃ and Ge(001), with two interfaces", "formula": "Al26La26Ge88O94", "method": "A stack is periodic, with two abrupt interfaces on Ge(001), and has no native oxide, interlayer, hydrogen or fixed charge. The insulator has just enough extra anions to take the electrons of the faces' cut bonds. The insulator was melted and quenched between the faces by the learned potential PET-MAD, with every mass set to 25 u, under restraints that keep the channel whole, its back bonds free of anions, the anions apart and the film unpolarised. Then r²SCAN relaxed it for up to about eight steps at one k-point, with the channel's inner planes held, and lined up the two sides by the potentials at their atoms. The insulator's edges are medians over 6 cells of the glass alone, which PET-MAD quenched and r²SCAN relaxed. They are from PBE0 with 1/ε∞ of exact exchange, in one snapshot of PET-MAD's zero-point and 300 K vibrations. The channel's edges are HSE06's at r²SCAN's lattice, with the valence edge raised as spin–orbit coupling raises r²SCAN's. The code is our DFT code, but for the channel's lattice and spin–orbit shift and the glass's ε∞, which are VASP's.", "check_against_measurements": {"summary": "This method failed its check, against internal photoemission from one group on 12 channels and photoemission from seven groups on silicon. Between channels, a change in the insulator's conduction edge over the channel's valence edge was 0.68 eV off (root mean square), where 0.5 was allowed and predicting no change gives 0.70. A change of insulator was 0.69 eV off for electrons, against 0.64, and 0.87 for holes, against 0.92. Without silica, both were about twice as far off as predicting no change. Against internal photoemission, the conduction edges of insulators other than silica lay 0.5 eV too low on silicon, on average, and 0.5 eV too high on germanium. Barriers for holes were 0.7 eV too high on average, and Al₂O₃'s and HfO₂'s on silicon 0.9 to 2.3 eV too high. Nine of the alloy channels weren't compared, SiGe among them. The channel's gap, which the barrier for electrons subtracts, is unchecked, as are the density, the permittivity and the bonds.", "properties": {}}, "caveats": ["The potential feels no long-range field, and it sets where the ions near the interface end up, and so the interface's dipole. Melting eight pairs again in r²SCAN moved their mean barriers by up to 0.7 eV, and the standard errors leave that out.", "A stack has a gap if r²SCAN gives it over 0.3 eV at its one k-point. The others are averaged in, and the mean is unsound if they are the majority.", "By our own rule, a cell is partly crystallised if its cations' strongest Bragg peak is over half a perfect crystal's. Glassy ones have 0.15 to 0.4 of it, and some lie between.", "The hybrid's gaps of these glasses can miss those of real films by about 2 eV either way. Silica's is 9.9 eV against a measured 8.9 (Afanas'ev and Stesmans, 2000)."], "against_photoemission": "This very pair wasn't compared. In the check's Al₂O₃ on Ge, the insulator's conduction edge over the channel's valence edge is 0.58 eV above one group's measured value, and the barrier for holes is 0.48 eV above what follows from that group's gap of the insulator. In the check's Hf₂La₂O₇ on Ge, the insulator's conduction edge over the channel's valence edge is 0.71 eV above one group's measured value, and the barrier for holes is 0.65 eV below what follows from that group's gap of the insulator. This design may miss by another amount.", "this_stack": {"electron_barrier_ev": 3.201, "hole_barrier_ev": 2.325, "r2scan_gap_at_one_k_point_ev": 0.975}, "mean_of_all_stacks": {"electron_barrier_ev": 3.098, "hole_barrier_ev": 2.426, "percent_with_a_gap": 100.0}, "partly_crystallised": false, "strongest_bragg_peak_of_the_cations": 0.232, "mean_atom_of_the_channel_faces": {"bonds_to_insulator_anions": 2.062, "bonds_to_insulator_cations": 0.125, "bonds_along_the_face": 0.0, "share_with_under_four_bonds": 0.0}, "largest_force_left_ev_angstrom": 0.117, "quench_ps": 13.8, "structure_from_learned_potential": {"lattice_angstrom": [[11.361, 0.0, 0.0], [0.0, 11.361, 0.0], [0.0, 0.0, 33.268]], "sites_fractional": [["Ge", 0.9892, 0.9835, 0.427], ["Ge", 0.27, 0.2588, 0.4354], ["Ge", 0.0249, 0.5446, 0.43], ["Ge", 0.2358, 0.7579, 0.429], ["Ge", 0.5294, 0.0288, 0.4283], ["Ge", 0.7286, 0.2471, 0.4237], ["Ge", 0.476, 0.4762, 0.4293], ["Ge", 0.7615, 0.7695, 0.4135], ["Ge", 0.1338, 0.3848, 0.3921], ["Ge", 0.3755, 0.1279, 0.3868], ["Ge", 0.1306, 0.886, 0.3813], ["Ge", 0.3669, 0.6243, 0.3887], ["Ge", 0.618, 0.3829, 0.3824], ["Ge", 0.8737, 0.1309, 0.3868], ["Ge", 0.6264, 0.8945, 0.3797], ["Ge", 0.8806, 0.6227, 0.381], ["Ge", 0.0061, 0.2575, 0.3462], ["Ge", 0.2571, 0.0077, 0.3412], ["Ge", 0.0046, 0.7532, 0.3406], ["Ge", 0.2508, 0.5005, 0.343], ["Ge", 0.4979, 0.2505, 0.3418], ["Ge", 0.758, 0.0099, 0.3395], ["Ge", 0.497, 0.751, 0.3444], ["Ge", 0.7501, 0.4998, 0.341], ["Ge", 0.125, 0.125, 0.2988], ["Ge", 0.375, 0.375, 0.2988], ["Ge", 0.125, 0.625, 0.2988], ["Ge", 0.375, 0.875, 0.2988], ["Ge", 0.625, 0.125, 0.2988], ["Ge", 0.875, 0.375, 0.2988], ["Ge", 0.625, 0.625, 0.2988], ["Ge", 0.875, 0.875, 0.2988], ["Ge", 0.0, 0.0, 0.2561], ["Ge", 0.25, 0.25, 0.2561], ["Ge", 0.0, 0.5, 0.2561], ["Ge", 0.25, 0.75, 0.2561], ["Ge", 0.5, 0.0, 0.2561], ["Ge", 0.75, 0.25, 0.2561], ["Ge", 0.5, 0.5, 0.2561], ["Ge", 0.75, 0.75, 0.2561], ["Ge", 0.125, 0.375, 0.2134], ["Ge", 0.375, 0.125, 0.2134], ["Ge", 0.125, 0.875, 0.2134], ["Ge", 0.375, 0.625, 0.2134], ["Ge", 0.625, 0.375, 0.2134], ["Ge", 0.875, 0.125, 0.2134], ["Ge", 0.625, 0.875, 0.2134], ["Ge", 0.875, 0.625, 0.2134], ["Ge", 0.0, 0.25, 0.1707], ["Ge", 0.25, 0.0, 0.1707], ["Ge", 0.0, 0.75, 0.1707], ["Ge", 0.25, 0.5, 0.1707], ["Ge", 0.5, 0.25, 0.1707], ["Ge", 0.75, 0.0, 0.1707], ["Ge", 0.5, 0.75, 0.1707], ["Ge", 0.75, 0.5, 0.1707], ["Ge", 0.125, 0.125, 0.1281], ["Ge", 0.375, 0.375, 0.1281], ["Ge", 0.125, 0.625, 0.1281], ["Ge", 0.375, 0.875, 0.1281], ["Ge", 0.625, 0.125, 0.1281], ["Ge", 0.875, 0.375, 0.1281], ["Ge", 0.625, 0.625, 0.1281], ["Ge", 0.875, 0.875, 0.1281], ["Ge", 0.0056, 0.9953, 0.0863], ["Ge", 0.2567, 0.2518, 0.0826], ["Ge", 0.0043, 0.499, 0.0851], ["Ge", 0.2566, 0.748, 0.085], ["Ge", 0.4993, 0.0038, 0.084], ["Ge", 0.7512, 0.2512, 0.0851], ["Ge", 0.5069, 0.4921, 0.0873], ["Ge", 0.7554, 0.7545, 0.0857], ["Ge", 0.132, 0.3812, 0.0406], ["Ge", 0.3932, 0.1375, 0.0366], ["Ge", 0.1363, 0.8795, 0.0433], ["Ge", 0.3892, 0.621, 0.0454], ["Ge", 0.6076, 0.3564, 0.042], ["Ge", 0.8857, 0.1228, 0.0455], ["Ge", 0.6384, 0.889, 0.0441], ["Ge", 0.8912, 0.6374, 0.0439], ["Ge", 0.0201, 0.2332, 0.0019], ["Ge", 0.2439, 0.0206, 0.0006], ["Ge", 0.0349, 0.7454, 0.9971], ["Ge", 0.2465, 0.5259, 0.0003], ["Ge", 0.5378, 0.1902, 0.9796], ["Ge", 0.7525, 0.0221, 0.9994], ["Ge", 0.5358, 0.7365, 0.0081], ["Ge", 0.7417, 0.5076, 0.0171], ["O", 0.7568, 0.8771, 0.6659], ["O", 0.0685, 0.7537, 0.751], ["O", 0.8648, 0.1885, 0.7656], ["La", 0.2981, 0.1662, 0.6729], ["O", 0.548, 0.3135, 0.9488], ["Al", 0.6342, 0.6269, 0.4875], ["O", 0.7629, 0.0208, 0.8197], ["La", 0.2327, 0.8012, 0.7953], ["O", 0.4043, 0.6592, 0.8834], ["O", 0.0947, 0.2272, 0.7895], ["Al", 0.4888, 0.7728, 0.8597], ["O", 0.9939, 0.5034, 0.4779], ["Al", 0.3728, 0.2355, 0.7719], ["O", 0.9179, 0.7278, 0.5128], ["O", 0.8601, 0.9481, 0.7364], ["O", 0.9948, 0.6017, 0.6941], ["O", 0.8577, 0.4023, 0.8557], ["Al", 0.7589, 0.3836, 0.5067], ["O", 0.5225, 0.0585, 0.9497], ["O", 0.7502, 0.6394, 0.5926], ["O", 0.4887, 0.1709, 0.7443], ["O", 0.605, 0.3531, 0.866], ["O", 0.8378, 0.6779, 0.9155], ["O", 0.6476, 0.5379, 0.9114], ["La", 0.1802, 0.3005, 0.9195], ["La", 0.6763, 0.1908, 0.7918], ["Al", 0.0956, 0.6036, 0.737], ["Al", 0.9598, 0.7559, 0.9012], ["La", 0.1293, 0.5768, 0.643], ["Al", 0.4334, 0.6939, 0.6288], ["O", 0.662, 0.3909, 0.7617], ["La", 0.4206, 0.8544, 0.5236], ["La", 0.0612, 0.918, 0.7044], ["La", 0.1816, 0.0823, 0.5452], ["O", 0.3038, 0.1169, 0.797], ["La", 0.98, 0.0323, 0.9253], ["O", 0.2514, 0.4249, 0.6061], ["La", 0.6347, 0.9682, 0.6257], ["Al", 0.5557, 0.0555, 0.718], ["O", 0.257, 0.1951, 0.4838], ["O", 0.8841, 0.8544, 0.4377], ["O", 0.9747, 0.2633, 0.9525], ["O", 0.4565, 0.3275, 0.8052], ["O", 0.2226, 0.5794, 0.7799], ["O", 0.5203, 0.791, 0.5972], ["La", 0.2445, 0.7462, 0.915], ["La", 0.0518, 0.5332, 0.8313], ["O", 0.1326, 0.1232, 0.9822], ["O", 0.8408, 0.344, 0.6959], ["O", 0.9056, 0.4694, 0.625], ["Al", 0.3699, 0.886, 0.6875], ["La", 0.6864, 0.9795, 0.8804], ["O", 0.536, 0.1186, 0.8468], ["Al", 0.838, 0.0999, 0.7227], ["La", 0.8288, 0.5477, 0.7286], ["Al", 0.1608, 0.303, 0.6124], ["O", 0.6545, 0.6375, 0.9894], ["O", 0.0877, 0.6976, 0.4467], ["O", 0.1217, 0.1293, 0.8858], ["O", 0.2152, 0.5501, 0.7048], ["Al", 0.4052, 0.4065, 0.6137], ["O", 0.0595, 0.7907, 0.6398], ["Al", 0.7408, 0.6046, 0.9446], ["Al", 0.5357, 0.453, 0.7835], ["O", 0.2923, 0.4746, 0.9527], ["Al", 0.9102, 0.5672, 0.5168], ["O", 0.9005, 0.6721, 0.8232], ["O", 0.0341, 0.3032, 0.5836], ["O", 0.0107, 0.4862, 0.7623], ["O", 0.6436, 0.7822, 0.8604], ["O", 0.4706, 0.3092, 0.577], ["Al", 0.489, 0.2619, 0.8542], ["La", 0.9224, 0.7777, 0.5849], ["O", 0.6854, 0.158, 0.6057], ["O", 0.1425, 0.9055, 0.5724], ["O", 0.3251, 0.8578, 0.7366], ["O", 0.1671, 0.0973, 0.7225], ["O", 0.0815, 0.6726, 0.8841], ["O", 0.3641, 0.2756, 0.8846], ["La", 0.6015, 0.3722, 0.6903], ["O", 0.4535, 0.5063, 0.7418], ["Al", 0.6247, 0.287, 0.5836], ["Al", 0.1626, 0.0966, 0.7754], ["O", 0.692, 0.1669, 0.989], ["O", 0.0053, 0.5836, 0.5637], ["La", 0.4622, 0.4713, 0.9085], ["O", 0.2911, 0.9598, 0.9528], ["Al", 0.192, 0.8459, 0.618], ["O", 0.4614, 0.0165, 0.678], ["O", 0.2831, 0.7216, 0.6153], ["O", 0.4899, 0.9922, 0.4774], ["La", 0.9657, 0.2277, 0.8395], ["La", 0.0357, 0.2986, 0.7268], ["Al", 0.4441, 0.93, 0.9434], ["O", 0.4662, 0.7927, 0.9655], ["O", 0.7005, 0.5479, 0.6755], ["O", 0.6869, 0.3857, 0.618], ["O", 0.7358, 0.7312, 0.7457], ["O", 0.9432, 0.1115, 0.6848], ["O", 0.0452, 0.9463, 0.4769], ["O", 0.5256, 0.5249, 0.4755], ["O", 0.6539, 0.2975, 0.531], ["O", 0.4547, 0.7624, 0.6762], ["La", 0.4656, 0.2021, 0.5112], ["La", 0.732, 0.5899, 0.8477], ["O", 0.0903, 0.9664, 0.788], ["La", 0.9017, 0.8692, 0.8038], ["O", 0.7565, 0.5424, 0.499], ["O", 0.7932, 0.9626, 0.9534], ["O", 0.2238, 0.8748, 0.8638], ["O", 0.4649, 0.5454, 0.6234], ["Al", 0.9898, 0.7984, 0.4749], ["O", 0.2844, 0.3293, 0.7429], ["O", 0.6902, 0.1292, 0.7077], ["O", 0.1539, 0.6465, 0.9827], ["O", 0.2463, 0.9342, 0.6583], ["O", 0.8018, 0.3151, 0.4625], ["O", 0.9216, 0.8894, 0.8775], ["O", 0.2285, 0.1672, 0.6055], ["O", 0.3761, 0.0442, 0.5448], ["O", 0.026, 0.8152, 0.9487], ["O", 0.8047, 0.4784, 0.9688], ["O", 0.6047, 0.9215, 0.7366], ["Al", 0.65, 0.7417, 0.5727], ["O", 0.3954, 0.3507, 0.4495], ["O", 0.8359, 0.146, 0.8916], ["O", 0.5865, 0.7187, 0.5258], ["O", 0.6152, 0.1558, 0.4462], ["O", 0.4567, 0.901, 0.8921], ["O", 0.4301, 0.3188, 0.6583], ["O", 0.098, 0.3729, 0.8685], ["Al", 0.7404, 0.8617, 0.7176], ["Al", 0.7562, 0.5227, 0.6271], ["La", 0.5171, 0.7306, 0.7535], ["La", 0.7604, 0.3251, 0.9154], ["La", 0.8703, 0.2508, 0.6384], ["O", 0.5653, 0.5825, 0.8084], ["O", 0.2958, 0.8022, 0.4741], ["O", 0.8732, 0.4147, 0.539], ["O", 0.742, 0.8683, 0.5758], ["Al", 0.9659, 0.4396, 0.5777], ["O", 0.4334, 0.8041, 0.8118], ["Al", 0.2997, 0.4858, 0.7432], ["O", 0.1177, 0.3065, 0.663], ["O", 0.6593, 0.7185, 0.4474], ["La", 0.3153, 0.0486, 0.864]]}, "structure_after_r2scan": {"lattice_angstrom": [[11.361, 0.0, 0.0], [0.0, 11.361, 0.0], [0.0, 0.0, 33.268]], "sites_fractional": [["Ge", 0.98, 0.9712, 0.4268], ["Ge", 0.2582, 0.2545, 0.4304], ["Ge", 0.014, 0.5367, 0.428], ["Ge", 0.2253, 0.7478, 0.4262], ["Ge", 0.5177, 0.0191, 0.4263], ["Ge", 0.7154, 0.2394, 0.4218], ["Ge", 0.4718, 0.465, 0.4255], ["Ge", 0.7521, 0.7625, 0.415], ["Ge", 0.1264, 0.3838, 0.3895], ["Ge", 0.3677, 0.1215, 0.3848], ["Ge", 0.1226, 0.88, 0.3807], ["Ge", 0.364, 0.6199, 0.3881], ["Ge", 0.6114, 0.3734, 0.379], ["Ge", 0.8693, 0.1268, 0.388], ["Ge", 0.6228, 0.8886, 0.3797], ["Ge", 0.87, 0.6183, 0.3811], ["Ge", 0.0009, 0.2527, 0.3451], ["Ge", 0.2501, 0.0013, 0.3399], ["Ge", 0.998, 0.7474, 0.3404], ["Ge", 0.2489, 0.4982, 0.3417], ["Ge", 0.4911, 0.243, 0.3396], ["Ge", 0.7551, 0.0058, 0.3398], ["Ge", 0.4946, 0.7476, 0.3434], ["Ge", 0.745, 0.4948, 0.3397], ["Ge", 0.125, 0.125, 0.2988], ["Ge", 0.375, 0.375, 0.2988], ["Ge", 0.125, 0.625, 0.2988], ["Ge", 0.375, 0.875, 0.2988], ["Ge", 0.625, 0.125, 0.2988], ["Ge", 0.875, 0.375, 0.2988], ["Ge", 0.625, 0.625, 0.2988], ["Ge", 0.875, 0.875, 0.2988], ["Ge", 0.0, 0.0, 0.2561], ["Ge", 0.25, 0.25, 0.2561], ["Ge", 0.0, 0.5, 0.2561], ["Ge", 0.25, 0.75, 0.2561], ["Ge", 0.5, 0.0, 0.2561], ["Ge", 0.75, 0.25, 0.2561], ["Ge", 0.5, 0.5, 0.2561], ["Ge", 0.75, 0.75, 0.2561], ["Ge", 0.125, 0.375, 0.2134], ["Ge", 0.375, 0.125, 0.2134], ["Ge", 0.125, 0.875, 0.2134], ["Ge", 0.375, 0.625, 0.2134], ["Ge", 0.625, 0.375, 0.2134], ["Ge", 0.875, 0.125, 0.2134], ["Ge", 0.625, 0.875, 0.2134], ["Ge", 0.875, 0.625, 0.2134], ["Ge", 0.0, 0.25, 0.1707], ["Ge", 0.25, 0.0, 0.1707], ["Ge", 0.0, 0.75, 0.1707], ["Ge", 0.25, 0.5, 0.1707], ["Ge", 0.5, 0.25, 0.1707], ["Ge", 0.75, 0.0, 0.1707], ["Ge", 0.5, 0.75, 0.1707], ["Ge", 0.75, 0.5, 0.1707], ["Ge", 0.125, 0.125, 0.1281], ["Ge", 0.375, 0.375, 0.1281], ["Ge", 0.125, 0.625, 0.1281], ["Ge", 0.375, 0.875, 0.1281], ["Ge", 0.625, 0.125, 0.1281], ["Ge", 0.875, 0.375, 0.1281], ["Ge", 0.625, 0.625, 0.1281], ["Ge", 0.875, 0.875, 0.1281], ["Ge", 0.003, 0.9954, 0.0868], ["Ge", 0.2548, 0.2505, 0.0829], ["Ge", 0.002, 0.4987, 0.0856], ["Ge", 0.2534, 0.747, 0.0849], ["Ge", 0.4968, 0.0022, 0.0849], ["Ge", 0.7482, 0.2519, 0.0853], ["Ge", 0.5047, 0.4926, 0.0873], ["Ge", 0.754, 0.7524, 0.0862], ["Ge", 0.1205, 0.3709, 0.0412], ["Ge", 0.3828, 0.1276, 0.037], ["Ge", 0.1233, 0.8702, 0.0432], ["Ge", 0.3778, 0.6125, 0.0446], ["Ge", 0.5963, 0.3471, 0.0424], ["Ge", 0.8735, 0.1147, 0.046], ["Ge", 0.6275, 0.8783, 0.0453], ["Ge", 0.8789, 0.6268, 0.0438], ["Ge", 0.0076, 0.2207, 0.0023], ["Ge", 0.2294, 0.0104, 0.0012], ["Ge", 0.0201, 0.7333, 0.9979], ["Ge", 0.2308, 0.5134, 0.0006], ["Ge", 0.5202, 0.1723, 0.9792], ["Ge", 0.7371, 0.0102, 0.0009], ["Ge", 0.5237, 0.7278, 0.0081], ["Ge", 0.7292, 0.4965, 0.0174], ["O", 0.7213, 0.8486, 0.6642], ["O", 0.0341, 0.7413, 0.7502], ["O", 0.8303, 0.1643, 0.7621], ["La", 0.2581, 0.1338, 0.6722], ["O", 0.5276, 0.2959, 0.9491], ["Al", 0.6203, 0.6167, 0.4879], ["O", 0.7445, 0.0136, 0.8209], ["La", 0.1976, 0.7826, 0.7954], ["O", 0.3834, 0.6431, 0.8848], ["O", 0.0598, 0.2038, 0.7883], ["Al", 0.461, 0.7591, 0.8596], ["O", 0.9871, 0.4919, 0.4757], ["Al", 0.3387, 0.2144, 0.7704], ["O", 0.9168, 0.7116, 0.513], ["O", 0.8255, 0.9224, 0.7346], ["O", 0.963, 0.6076, 0.6896], ["O", 0.8224, 0.3755, 0.8531], ["Al", 0.7344, 0.3782, 0.5064], ["O", 0.5055, 0.0422, 0.9496], ["O", 0.6958, 0.6106, 0.5917], ["O", 0.4514, 0.1521, 0.7404], ["O", 0.5717, 0.3407, 0.8654], ["O", 0.8133, 0.6593, 0.9136], ["O", 0.6243, 0.5191, 0.9131], ["La", 0.1503, 0.2868, 0.9167], ["La", 0.6437, 0.1749, 0.7879], ["Al", 0.0596, 0.592, 0.7342], ["Al", 0.936, 0.737, 0.9003], ["La", 0.0961, 0.5491, 0.6402], ["Al", 0.3937, 0.6626, 0.6308], ["O", 0.6227, 0.373, 0.759], ["La", 0.3879, 0.8486, 0.5245], ["La", 0.0191, 0.8897, 0.6974], ["La", 0.1656, 0.0672, 0.5403], ["O", 0.2706, 0.0946, 0.7946], ["La", 0.9572, 0.0136, 0.9259], ["O", 0.2079, 0.3945, 0.6013], ["La", 0.5965, 0.9456, 0.6251], ["Al", 0.5214, 0.0345, 0.716], ["O", 0.2373, 0.1894, 0.4777], ["O", 0.878, 0.843, 0.4383], ["O", 0.9562, 0.2495, 0.9539], ["O", 0.4236, 0.3055, 0.8038], ["O", 0.1837, 0.5622, 0.7785], ["O", 0.4713, 0.7624, 0.5972], ["La", 0.219, 0.7261, 0.9144], ["La", 0.0141, 0.5094, 0.8284], ["O", 0.1192, 0.113, 0.9825], ["O", 0.8141, 0.3293, 0.6957], ["O", 0.8543, 0.4488, 0.6231], ["Al", 0.3372, 0.8577, 0.6875], ["La", 0.6608, 0.966, 0.8795], ["O", 0.5108, 0.1026, 0.8454], ["Al", 0.8038, 0.0728, 0.7204], ["La", 0.7938, 0.5279, 0.7242], ["Al", 0.1193, 0.273, 0.6127], ["O", 0.643, 0.6287, 0.9906], ["O", 0.0783, 0.6871, 0.4436], ["O", 0.0937, 0.11, 0.8859], ["O", 0.1763, 0.527, 0.7034], ["Al", 0.3613, 0.3775, 0.6099], ["O", 0.0224, 0.7999, 0.6266], ["Al", 0.7199, 0.5892, 0.9445], ["Al", 0.4988, 0.4333, 0.7827], ["O", 0.2683, 0.461, 0.9526], ["Al", 0.9031, 0.5485, 0.5158], ["O", 0.8648, 0.6499, 0.821], ["O", 0.9842, 0.2761, 0.5889], ["O", 0.9747, 0.4724, 0.7571], ["O", 0.616, 0.7671, 0.8581], ["O", 0.4351, 0.2937, 0.5719], ["Al", 0.4601, 0.2444, 0.8531], ["La", 0.8674, 0.7421, 0.5866], ["O", 0.6431, 0.1325, 0.602], ["O", 0.1935, 0.8813, 0.5644], ["O", 0.2953, 0.8345, 0.737], ["O", 0.1249, 0.0636, 0.7221], ["O", 0.055, 0.6524, 0.8818], ["O", 0.3363, 0.2563, 0.8842], ["La", 0.5368, 0.3677, 0.6886], ["O", 0.413, 0.4861, 0.7413], ["Al", 0.5861, 0.2653, 0.5821], ["Al", 0.1268, 0.0719, 0.7749], ["O", 0.6728, 0.1525, 0.991], ["O", 0.9749, 0.5572, 0.5662], ["La", 0.4382, 0.4531, 0.9084], ["O", 0.273, 0.9441, 0.9544], ["Al", 0.1721, 0.8249, 0.613], ["O", 0.4283, 0.9876, 0.6767], ["O", 0.2414, 0.6869, 0.6196], ["O", 0.4735, 0.98, 0.474], ["La", 0.9295, 0.1953, 0.8377], ["La", 0.0011, 0.2763, 0.726], ["Al", 0.424, 0.9157, 0.9428], ["O", 0.458, 0.7809, 0.9645], ["O", 0.6538, 0.5293, 0.6742], ["O", 0.6386, 0.3588, 0.6195], ["O", 0.6971, 0.7072, 0.7439], ["O", 0.9051, 0.0847, 0.6814], ["O", 0.0388, 0.9357, 0.4764], ["O", 0.5369, 0.4974, 0.4709], ["O", 0.632, 0.2902, 0.5315], ["O", 0.4204, 0.7322, 0.6773], ["La", 0.4493, 0.1976, 0.505], ["La", 0.6969, 0.571, 0.8469], ["O", 0.0573, 0.9493, 0.7952], ["La", 0.8717, 0.8497, 0.803], ["O", 0.7446, 0.5395, 0.5033], ["O", 0.7742, 0.9452, 0.9559], ["O", 0.1978, 0.8554, 0.8656], ["O", 0.4217, 0.5125, 0.626], ["Al", 0.9854, 0.7856, 0.4753], ["O", 0.2477, 0.3089, 0.7428], ["O", 0.6571, 0.1035, 0.7042], ["O", 0.1387, 0.635, 0.9843], ["O", 0.2159, 0.9041, 0.6573], ["O", 0.774, 0.3191, 0.4604], ["O", 0.8968, 0.8716, 0.8777], ["O", 0.1845, 0.1369, 0.604], ["O", 0.3601, 0.0503, 0.5388], ["O", 0.0037, 0.7939, 0.9486], ["O", 0.7876, 0.4656, 0.9688], ["O", 0.5725, 0.9032, 0.7364], ["Al", 0.5985, 0.7141, 0.572], ["O", 0.3837, 0.3448, 0.4447], ["O", 0.8084, 0.129, 0.8949], ["O", 0.5428, 0.6937, 0.5241], ["O", 0.6044, 0.1454, 0.4435], ["O", 0.4317, 0.8871, 0.8917], ["O", 0.3839, 0.2858, 0.6533], ["O", 0.0626, 0.3518, 0.8657], ["Al", 0.7041, 0.8377, 0.7162], ["Al", 0.706, 0.4966, 0.6263], ["La", 0.4825, 0.7117, 0.7544], ["La", 0.7359, 0.3109, 0.9148], ["La", 0.821, 0.2283, 0.6392], ["O", 0.5286, 0.5616, 0.8079], ["O", 0.2805, 0.7888, 0.4719], ["O", 0.8646, 0.3896, 0.5326], ["O", 0.6923, 0.8391, 0.5739], ["Al", 0.9247, 0.4136, 0.5782], ["O", 0.3988, 0.7878, 0.8127], ["Al", 0.2584, 0.4655, 0.7429], ["O", 0.0939, 0.2816, 0.664], ["O", 0.6544, 0.7178, 0.4511], ["La", 0.2852, 0.0299, 0.8623]]}, "definitions": "The barrier for holes is the channel's valence edge less the insulator's, and that for electrons is the insulator's conduction edge less the channel's. By our own rule, the glass's valence edge passes over one filled level for every 20 anions, which in oxides usually puts it 0.2 to 0.7 eV under the highest, and with nitrogen can put it further. Its conduction edge passes over up to as many empty levels that are spread over fewer than ten atoms.", "run_times": ["r²SCAN and HSE06 on the channel's crystal in our DFT code (8 atoms): 44 s on 16 vCPUs (Intel Xeon).", "melt, quench and vibrations of the glass with PET-MAD, 6 runs (105 atoms): 854 to 948 s each on 4 vCPUs (Intel Xeon).", "r²SCAN relaxation of the glass in our DFT code, 6 runs (105 atoms): 147 to 746 s each on 16 vCPUs (AMD EPYC, Intel Xeon).", "levels of the glass in our DFT code, once with HSE06 and twice with dielectric-dependent PBE0, 6 runs (105 atoms): 318 to 396 s each on 16 vCPUs (AMD EPYC, Intel Xeon).", "melt and quench of the insulator on the channel with PET-MAD, 10 runs (234 atoms): 1,223 to 1,320 s each on 16 vCPUs (AMD EPYC).", "r²SCAN relaxation of the stack in our DFT code, 10 runs (234 atoms): 222 to 521 s each on 16 vCPUs (AMD EPYC, Intel Xeon)."]}